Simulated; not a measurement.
{"formula": "Ca3Cu9Al2", "space_group": "Immm", "property": "plasma frequency and Fermi velocity", "method": {"name": "r²SCAN", "program": "The DFT code and BoltzTraP2 26.3.1", "known_error": "In our tests on 28 metals, its plasma frequencies missed the measured ones by 13% in the median and were mostly too high, most of all in the magnets Fe and FeSn, at 1.7 and 2.6 times the measured."}, "notes": ["BoltzTraP2 interpolated the bands from 2576 irreducible k-points. The sums over the Fermi surface are at 300 K, without spin–orbit coupling. The plasma frequency is Drude's, unscreened. All electrons are taken to have one mean free path λ, which isn't calculated. Correlations that make electrons heavier are left out."], "caution": "The crystal's structure or ground state is in some doubt; see the notes after the results.", "values": {"plasma_frequency_eV": 4.79, "rms_fermi_velocity_1e5_m_per_s": 5.98, "resistivity_times_mean_free_path_1e-16_ohm_m2": 13.9, "lowest_plasma_frequency_eV": 2.76, "highest_plasma_frequency_eV": 5.8, "resistivity_times_mean_free_path_along_best_axis_1e-16_ohm_m2": 9.7, "resistivity_times_mean_free_path_along_worst_axis_1e-16_ohm_m2": 33.1}, "structure": {"cell": {"a": 4.109, "b": 9.436, "c": 12.382}, "sites": [["Ca", "2a", 0, 0, 0], ["Ca", "4i", 0, 0, 0.2927], ["Cu", "2d", 0.5, 0, 0.5], ["Cu", "8l", 0, 0.2815, 0.1087], ["Cu", "8l", 0, 0.2986, 0.3068], ["Al", "4h", 0, 0.2046, 0.5]], "relaxed_in": "r²SCAN", "starting_structure": "a calculated one from the Alexandria database"}, "ground_state": {"method": "r²SCAN", "program": "dft", "energy_above_hull_meV_per_atom": 62, "magnetic_order": "none"}, "notes_on_the_results": {"notes": ["The plasma frequency is 5.80 eV along a, 5.25 along c and 2.76 along b, with a root mean square of 4.79. On their own k-mesh, these sums have 0.42 states per eV and atom at the Fermi level.", "The resistivity times λ is 9.70 × 10⁻¹⁶ Ω m² along a, 12.2 along c and 33.1 along b, with a harmonic mean of 13.9.", "The remaining notes are on the crystal's structure and ground state.", "The crystal's relaxation moved far from the starting structure."]}, "run_times": {"this_property": ["r²SCAN single point with band energies, 13 runs (14 atoms, 288 k-points): from 17 s (bands at 64 k-points) to 1.8 min (bands at 644 k-points) on 16 vCPUs, summing to 11 min.", "BoltzTraP2, band interpolation and Boltzmann transport, 5 runs (14 atoms, 8 bands): from 5 s (64 irreducible k-points) to 50 s (2,576 irreducible k-points) on 4 vCPUs (AMD EPYC), summing to 82 s.", "Together these used 3.1 vCPU-hours."]}}